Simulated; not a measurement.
{"formula": "YO(OH)", "space_group": "P2_1/m", "property": "orbital make-up of the electronic states", "method": {"name": "r²SCAN, with Löwdin's projections of the states", "program": "our DFT code", "known_error": "In our tests on 61 crystals, our DFT code and VASP agreed within 0.05 eV on a centre and 1 point on a share nine times in ten, but another choice of orbitals often changes a share by 10 to 60% of itself, and typically moves a centre by 0.1 eV, or by 0.3 for an early metal's d and 0.7 for a metal's p."}, "notes": ["Our DFT code projects the states on free atoms' orbitals, made orthogonal by Löwdin's method, and our own script averages over energy, so counts and shares are approximate.", "A shell's centre is the mean energy of the middle 80% of its filled states, over all its element's atoms, and its marks are the means around their 10% and 90% points. Its count includes its share of the bonds, so a formally empty shell has one too.", "What a shell has below the lowest energy that is counted, as in the 2s bands of N, O and F, is left out, so its count can be short.", "Energies are from the valence-band top, and states are counted down to −12 eV. A shell may have gaps between its marks, so its centre is a mean and needn't be a level. Weight in a distant band can pull a mark far out, and the centre too.", "The shares of the highest filled and the lowest empty state are means over any states that are degenerate with them. Those within 0.3 eV can differ, since a flatter band nearby can outweigh that state.", "The d shell of Y is wide enough to take in part of the neighbours' states, so its weight in the filled states can be too high.", "The remaining notes are on the crystal's structure and ground state.", "The gap in r²SCAN is typically 20 to 30% too narrow, by our tests."], "caution": "Some of these results are doubtful; see the notes after them.", "values": {"filled_shells": {"Y 4d": {"electrons_per_atom": 1.2, "centre_eV": -2.22, "lower_mark_eV": -4.5, "upper_mark_eV": -1.0}, "O 2p": {"electrons_per_atom": 5.0, "centre_eV": -2.06, "lower_mark_eV": -5.1, "upper_mark_eV": -0.6}, "H 1s": {"electrons_per_atom": 0.3, "centre_eV": -5.81, "lower_mark_eV": -6.3, "upper_mark_eV": -4.5}}, "shares_within_0.3_eV_of_the_valence_band_top_percent": {"O 2p": 93, "Y 4d": 4, "the rest": 3}, "shares_within_0.3_eV_of_the_conduction_band_bottom_percent": {"H 1s": 18, "Y 4d": 11, "O 2p": 7, "the rest": 65}, "shares_of_the_highest_filled_state_percent": {"O 2p": 95, "Y 4d": 3, "the rest": 2}, "shares_of_the_lowest_empty_state_percent": {"H 1s": 19, "O 2p": 4, "Y 4d": 1, "the rest": 76}}, "structure": {"cell": {"a": 4.302, "b": 3.639, "c": 5.965, "beta": 108.96}, "sites": [["Y", "2e", 0.1681, 0.25, 0.3111], ["O", "2e", 0.734, 0.25, 0.4493], ["O", "2e", 0.7497, 0.25, 0.9381], ["H", "2e", 0.5198, 0.25, 0.9219]], "relaxed_in": "r²SCAN", "starting_structure": "a calculated one from the Materials Project"}, "ground_state": {"method": "r²SCAN", "program": "our DFT code", "energy_above_hull_meV_per_atom": 0, "magnetic_order": "none"}, "notes_on_the_results": {"notes": ["The rest of the states lies in shells that aren't named, such as most elements' outer s, or in no orbital, as between the atoms. At the conduction-band bottom it is so large that the named shells are a poor description. Most metals' empty p shells aren't projected on, so their neighbours' counts and shares take in part of that weight.", "The remaining notes are on the crystal's structure and ground state.", "Learned potentials relaxed some other structures of this formula and put them higher, and DFT didn't calculate them, so one may still be lower."]}, "run_times": {"this_property": ["Our DFT code, r²SCAN single point with density of states (8 atoms, 210 k-points, 2,100-point k-mesh for the density of states): 9 s on 16 vCPUs (AMD EPYC)."]}}